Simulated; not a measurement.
{"material": "amorphous Be₀.₈Si₀.₂O₁.₂ on GaN", "family": "amorphous insulators on GaN and silicon carbide", "design": {"channel": "GaN", "host": "Be", "guest": "Si", "share": 0.2, "nitrogen": 0}, "what": "one periodic stack of amorphous Be₀.₈Si₀.₂O₁.₂ and GaN(0001), with two interfaces", "formula": "Be52Ga120H18N120O87Si13", "method": "Quenched from the melt with the learned potential PET-MAD, and partly relaxed in r²SCAN with the channel's inner planes held. The barriers use this stack's line-up, HSE06 edges for the channel, and dielectric-dependent PBE0 edges for the vibrating glass. The channel is two mirrored halves, whose backs are capped with hydrogen and face each other across a gap.", "check_against_measurements": {"summary": "Barriers for holes were compared with 18 photoemission values from three groups, mostly of simple oxides on GaN. A change of insulator within one group's values was 0.63 eV off, against 1.03 eV for predicting no change, but among the metal oxides alone it was hardly better than predicting no change. Barriers for electrons failed the same check (1.6 eV off, no better than no change), and oxynitrides, the interface's own dipole and the other properties are unchecked.", "properties": {"barrier for holes": {"bar": "missed, with an error in a change of 0.63 eV, where 0.5 was allowed and predicting no change gives 1.03", "least_change_taken_as_resolved": "0.65 eV"}}, "failed": {"barrier for electrons": "an error in a change of 1.63 eV, against a bar of 0.50 and 1.60 for predicting no change"}}, "known_limit": "Against 12 measured cases on GaN and SiC, ten of this method's conduction edges were within about 0.8 eV, as often high as low. MgO's was about 3 eV too low, and that of an oxide of Al and Ti 1.5 eV too high. So a change in the barrier for electrons between insulators was no better than predicting none.", "caveats": ["By our own rule, a cell is partly crystallised if its cations' strongest Bragg peak is over half a perfect crystal's. Glassy ones have 0.15 to 0.4 of it, and some lie between.", "The hybrid's gaps of these glasses can miss those of real films by about 2 eV either way. Silica's is 9.9 eV against a measured 8.9 (Afanas'ev and Stesmans, 2000), and MgO's barriers on GaN are 2.3 eV for holes and 0.1 for electrons, against a measured 1.2 and 2.8 (Supardan and colleagues, 2019)."], "quench_ps": 14.4, "partly_crystallised": false, "strongest_bragg_peak_of_the_cations": 0.142, "barriers_ev": {"electrons": 3.404, "holes": 1.797}, "r2scan_gap_at_one_k_point_ev": 2.279, "largest_force_left_ev_angstrom": 0.071, "structure_from_learned_potential": {"lattice_angstrom": [[9.567, 5.524, 0.0], [-9.567, 5.524, 0.0], [0.0, 0.0, 44.613]], "sites_fractional": [["Ga", 0.9981, 0.4999, 0.6265], ["Ga", 0.1685, 0.8369, 0.6262], ["Ga", 0.0034, 0.0053, 0.6282], ["Ga", 0.1648, 0.3324, 0.6275], ["Ga", 0.3369, 0.6659, 0.6285], ["Ga", 0.3359, 0.1762, 0.6273], ["Ga", 0.5073, 0.5153, 0.6329], ["Ga", 0.6604, 0.8354, 0.6356], ["Ga", 0.4998, 0.0043, 0.6257], ["Ga", 0.6658, 0.3385, 0.6286], ["Ga", 0.8366, 0.6765, 0.6271], ["Ga", 0.8285, 0.1685, 0.6298], ["N", 0.1667, 0.669, 0.6141], ["N", 0.3334, 0.0056, 0.6136], ["N", 0.1681, 0.168, 0.6132], ["N", 0.3326, 0.4968, 0.6145], ["N", 0.5005, 0.8395, 0.6146], ["N", 0.5021, 0.3411, 0.6148], ["N", 0.671, 0.6768, 0.6153], ["N", 0.834, 0.0038, 0.6165], ["N", 0.6666, 0.172, 0.614], ["N", 0.8321, 0.5055, 0.6146], ["N", 0.0047, 0.8401, 0.6134], ["N", 0.9962, 0.3312, 0.6141], ["Ga", 0.1674, 0.667, 0.5704], ["Ga", 0.3335, 0.001, 0.5699], ["Ga", 0.1667, 0.1665, 0.57], ["Ga", 0.3341, 0.4992, 0.5711], ["Ga", 0.5012, 0.8337, 0.5711], ["Ga", 0.5005, 0.3353, 0.5711], ["Ga", 0.666, 0.6682, 0.5718], ["Ga", 0.8322, 0.9995, 0.5721], ["Ga", 0.6674, 0.1678, 0.5703], ["Ga", 0.8327, 0.5008, 0.5705], ["Ga", 0.0004, 0.8344, 0.57], ["Ga", 0.9993, 0.332, 0.5705], ["N", 0.0, 0.5, 0.5564], ["N", 0.1667, 0.8333, 0.5564], ["N", 0.0, 0.0, 0.5564], ["N", 0.1667, 0.3333, 0.5564], ["N", 0.3333, 0.6667, 0.5564], ["N", 0.3333, 0.1667, 0.5564], ["N", 0.5, 0.5, 0.5564], ["N", 0.6667, 0.8333, 0.5564], ["N", 0.5, 0.0, 0.5564], ["N", 0.6667, 0.3333, 0.5564], ["N", 0.8333, 0.6667, 0.5564], ["N", 0.8333, 0.1667, 0.5564], ["Ga", 0.0, 0.5, 0.5125], ["Ga", 0.1667, 0.8333, 0.5125], ["Ga", 0.0, 0.0, 0.5125], ["Ga", 0.1667, 0.3333, 0.5125], ["Ga", 0.3333, 0.6667, 0.5125], ["Ga", 0.3333, 0.1667, 0.5125], ["Ga", 0.5, 0.5, 0.5125], ["Ga", 0.6667, 0.8333, 0.5125], ["Ga", 0.5, 0.0, 0.5125], ["Ga", 0.6667, 0.3333, 0.5125], ["Ga", 0.8333, 0.6667, 0.5125], ["Ga", 0.8333, 0.1667, 0.5125], ["N", 0.1667, 0.6667, 0.4981], ["N", 0.3333, 1.0, 0.4981], ["N", 0.1667, 0.1667, 0.4981], ["N", 0.3333, 0.5, 0.4981], ["N", 0.5, 0.8333, 0.4981], ["N", 0.5, 0.3333, 0.4981], ["N", 0.6667, 0.6667, 0.4981], ["N", 0.8333, 1.0, 0.4981], ["N", 0.6667, 0.1667, 0.4981], ["N", 0.8333, 0.5, 0.4981], ["N", 0.0, 0.8333, 0.4981], ["N", 1.0, 0.3333, 0.4981], ["Ga", 0.1667, 0.6667, 0.4543], ["Ga", 0.3333, 1.0, 0.4543], ["Ga", 0.1667, 0.1667, 0.4543], ["Ga", 0.3333, 0.5, 0.4543], ["Ga", 0.5, 0.8333, 0.4543], ["Ga", 0.5, 0.3333, 0.4543], ["Ga", 0.6667, 0.6667, 0.4543], ["Ga", 0.8333, 1.0, 0.4543], ["Ga", 0.6667, 0.1667, 0.4543], ["Ga", 0.8333, 0.5, 0.4543], ["Ga", 0.0, 0.8333, 0.4543], ["Ga", 1.0, 0.3333, 0.4543], ["N", 0.0, 0.5, 0.4399], ["N", 0.1667, 0.8333, 0.4399], ["N", 0.0, 0.0, 0.4399], ["N", 0.1667, 0.3333, 0.4399], ["N", 0.3333, 0.6667, 0.4399], ["N", 0.3333, 0.1667, 0.4399], ["N", 0.5, 0.5, 0.4399], ["N", 0.6667, 0.8333, 0.4399], ["N", 0.5, 0.0, 0.4399], ["N", 0.6667, 0.3333, 0.4399], ["N", 0.8333, 0.6667, 0.4399], ["N", 0.8333, 0.1667, 0.4399], ["Ga", 0.0, 0.5, 0.3961], ["Ga", 0.1667, 0.8333, 0.3961], ["Ga", 0.0, 0.0, 0.3961], ["Ga", 0.1667, 0.3333, 0.3961], ["Ga", 0.3333, 0.6667, 0.3961], ["Ga", 0.3333, 0.1667, 0.3961], ["Ga", 0.5, 0.5, 0.3961], ["Ga", 0.6667, 0.8333, 0.3961], ["Ga", 0.5, 0.0, 0.3961], ["Ga", 0.6667, 0.3333, 0.3961], ["Ga", 0.8333, 0.6667, 0.3961], ["Ga", 0.8333, 0.1667, 0.3961], ["N", 0.1667, 0.6667, 0.3817], ["N", 0.3333, 1.0, 0.3817], ["N", 0.1667, 0.1667, 0.3817], ["N", 0.3333, 0.5, 0.3817], ["N", 0.5, 0.8333, 0.3817], ["N", 0.5, 0.3333, 0.3817], ["N", 0.6667, 0.6667, 0.3817], ["N", 0.8333, 1.0, 0.3817], ["N", 0.6667, 0.1667, 0.3817], ["N", 0.8333, 0.5, 0.3817], ["N", 0.0, 0.8333, 0.3817], ["N", 1.0, 0.3333, 0.3817], ["H", 0.3333, 1.0, 0.3588], ["H", 0.1667, 0.1667, 0.3588], ["H", 0.3333, 0.5, 0.3588], ["H", 0.5, 0.8333, 0.3588], ["H", 0.6667, 0.6667, 0.3588], ["H", 0.6667, 0.1667, 0.3588], ["H", 0.8333, 0.5, 0.3588], ["H", 0.0, 0.8333, 0.3588], ["H", 1.0, 0.3333, 0.3588], ["Ga", 0.9983, 0.4901, 0.0002], ["Ga", 0.1542, 0.8144, 0.9995], ["Ga", 0.9945, 0.9953, 0.0007], ["Ga", 0.1729, 0.3217, 0.9999], ["Ga", 0.3354, 0.6497, 0.9984], ["Ga", 0.3214, 0.1451, 0.0025], ["Ga", 0.5027, 0.492, 0.0013], ["Ga", 0.6687, 0.8346, 0.9995], ["Ga", 0.4885, 0.9866, 0.0015], ["Ga", 0.6654, 0.3256, 0.9994], ["Ga", 0.8307, 0.6602, 0.9981], ["Ga", 0.8322, 0.164, 0.0038], ["N", 0.1692, 0.6559, 0.0131], ["N", 0.322, 0.9821, 0.0162], ["N", 0.1621, 0.1559, 0.016], ["N", 0.3344, 0.4882, 0.0154], ["N", 0.497, 0.8226, 0.0132], ["N", 0.4939, 0.3181, 0.0136], ["N", 0.6669, 0.6656, 0.0136], ["N", 0.8289, 0.9952, 0.0162], ["N", 0.6585, 0.1564, 0.0145], ["N", 0.8314, 0.4947, 0.0144], ["N", 0.9949, 0.8271, 0.0136], ["N", 0.0064, 0.3275, 0.0146], ["Ga", 0.1677, 0.6656, 0.0575], ["Ga", 0.3317, 0.9976, 0.0591], ["Ga", 0.1658, 0.1658, 0.059], ["Ga", 0.3333, 0.4987, 0.0585], ["Ga", 0.4998, 0.8313, 0.0577], ["Ga", 0.4994, 0.3312, 0.058], ["Ga", 0.6675, 0.6674, 0.0578], ["Ga", 0.8327, 0.9988, 0.0591], ["Ga", 0.665, 0.1657, 0.0584], ["Ga", 0.8332, 0.5, 0.0579], ["Ga", 0.9995, 0.8326, 0.0577], ["Ga", 0.0021, 0.3335, 0.0584], ["N", 0.0, 0.5, 0.0726], ["N", 0.1667, 0.8333, 0.0726], ["N", 0.0, 0.0, 0.0726], ["N", 0.1667, 0.3333, 0.0726], ["N", 0.3333, 0.6667, 0.0726], ["N", 0.3333, 0.1667, 0.0726], ["N", 0.5, 0.5, 0.0726], ["N", 0.6667, 0.8333, 0.0726], ["N", 0.5, 0.0, 0.0726], ["N", 0.6667, 0.3333, 0.0726], ["N", 0.8333, 0.6667, 0.0726], ["N", 0.8333, 0.1667, 0.0726], ["Ga", 0.0, 0.5, 0.1164], ["Ga", 0.1667, 0.8333, 0.1164], ["Ga", 0.0, 0.0, 0.1164], ["Ga", 0.1667, 0.3333, 0.1164], ["Ga", 0.3333, 0.6667, 0.1164], ["Ga", 0.3333, 0.1667, 0.1164], ["Ga", 0.5, 0.5, 0.1164], ["Ga", 0.6667, 0.8333, 0.1164], ["Ga", 0.5, 0.0, 0.1164], ["Ga", 0.6667, 0.3333, 0.1164], ["Ga", 0.8333, 0.6667, 0.1164], ["Ga", 0.8333, 0.1667, 0.1164], ["N", 0.1667, 0.6667, 0.1308], ["N", 0.3333, 1.0, 0.1308], ["N", 0.1667, 0.1667, 0.1308], ["N", 0.3333, 0.5, 0.1308], ["N", 0.5, 0.8333, 0.1308], ["N", 0.5, 0.3333, 0.1308], ["N", 0.6667, 0.6667, 0.1308], ["N", 0.8333, 1.0, 0.1308], ["N", 0.6667, 0.1667, 0.1308], ["N", 0.8333, 0.5, 0.1308], ["N", 0.0, 0.8333, 0.1308], ["N", 1.0, 0.3333, 0.1308], ["Ga", 0.1667, 0.6667, 0.1746], ["Ga", 0.3333, 1.0, 0.1746], ["Ga", 0.1667, 0.1667, 0.1746], ["Ga", 0.3333, 0.5, 0.1746], ["Ga", 0.5, 0.8333, 0.1746], ["Ga", 0.5, 0.3333, 0.1746], ["Ga", 0.6667, 0.6667, 0.1746], ["Ga", 0.8333, 1.0, 0.1746], ["Ga", 0.6667, 0.1667, 0.1746], ["Ga", 0.8333, 0.5, 0.1746], ["Ga", 0.0, 0.8333, 0.1746], ["Ga", 1.0, 0.3333, 0.1746], ["N", 0.0, 0.5, 0.189], ["N", 0.1667, 0.8333, 0.189], ["N", 0.0, 0.0, 0.189], ["N", 0.1667, 0.3333, 0.189], ["N", 0.3333, 0.6667, 0.189], ["N", 0.3333, 0.1667, 0.189], ["N", 0.5, 0.5, 0.189], ["N", 0.6667, 0.8333, 0.189], ["N", 0.5, 0.0, 0.189], ["N", 0.6667, 0.3333, 0.189], ["N", 0.8333, 0.6667, 0.189], ["N", 0.8333, 0.1667, 0.189], ["Ga", 0.0, 0.5, 0.2329], ["Ga", 0.1667, 0.8333, 0.2329], ["Ga", 0.0, 0.0, 0.2329], ["Ga", 0.1667, 0.3333, 0.2329], ["Ga", 0.3333, 0.6667, 0.2329], ["Ga", 0.3333, 0.1667, 0.2329], ["Ga", 0.5, 0.5, 0.2329], ["Ga", 0.6667, 0.8333, 0.2329], ["Ga", 0.5, 0.0, 0.2329], ["Ga", 0.6667, 0.3333, 0.2329], ["Ga", 0.8333, 0.6667, 0.2329], ["Ga", 0.8333, 0.1667, 0.2329], ["N", 0.1667, 0.6667, 0.2472], ["N", 0.3333, 1.0, 0.2472], ["N", 0.1667, 0.1667, 0.2472], ["N", 0.3333, 0.5, 0.2472], ["N", 0.5, 0.8333, 0.2472], ["N", 0.5, 0.3333, 0.2472], ["N", 0.6667, 0.6667, 0.2472], ["N", 0.8333, 1.0, 0.2472], ["N", 0.6667, 0.1667, 0.2472], ["N", 0.8333, 0.5, 0.2472], ["N", 0.0, 0.8333, 0.2472], ["N", 1.0, 0.3333, 0.2472], ["H", 0.3333, 1.0, 0.2701], ["H", 0.1667, 0.1667, 0.2701], ["H", 0.3333, 0.5, 0.2701], ["H", 0.5, 0.8333, 0.2701], ["H", 0.6667, 0.6667, 0.2701], ["H", 0.6667, 0.1667, 0.2701], ["H", 0.8333, 0.5, 0.2701], ["H", 0.0, 0.8333, 0.2701], ["H", 1.0, 0.3333, 0.2701], ["O", 0.6766, 0.9071, 0.7888], ["Si", 0.0956, 0.1671, 0.6898], ["O", 0.8347, 0.1809, 0.9623], ["O", 0.6268, 0.4665, 0.9128], ["Si", 0.2816, 0.5204, 0.7725], ["Be", 0.1004, 0.1706, 0.883], ["Be", 0.633, 0.4178, 0.6891], ["O", 0.6142, 0.1021, 0.8226], ["O", 0.2821, 0.3837, 0.7625], ["Be", 0.386, 0.3122, 0.8441], ["O", 0.4592, 0.182, 0.762], ["O", 0.3589, 0.5977, 0.9595], ["O", 0.1598, 0.75, 0.8744], ["Be", 0.0429, 0.9714, 0.8978], ["O", 0.2058, 0.1908, 0.7168], ["O", 0.4989, 0.9545, 0.7553], ["Be", 0.9448, 0.9729, 0.8389], ["O", 0.1523, 0.1239, 0.9125], ["Be", 0.3673, 0.8893, 0.7817], ["O", 0.0336, 0.0282, 0.8669], ["Si", 0.1162, 0.6437, 0.7479], ["O", 0.1908, 0.609, 0.9184], ["O", 0.5016, 0.666, 0.8223], ["Be", 0.9552, 0.724, 0.9352], ["O", 0.8221, 0.6701, 0.957], ["Be", 0.1874, 0.627, 0.8823], ["O", 0.4975, 0.675, 0.658], ["Be", 0.9553, 0.7858, 0.751], ["Be", 0.6516, 0.843, 0.7062], ["Be", 0.9819, 0.1945, 0.7957], ["Be", 0.5296, 0.5774, 0.8425], ["O", 0.982, 0.4761, 0.6672], ["Be", 0.3483, 0.1972, 0.708], ["O", 0.9934, 0.4717, 0.8667], ["O", 0.3958, 0.2491, 0.8151], ["Be", 0.6394, 0.5925, 0.8947], ["Be", 0.4683, 0.4606, 0.6998], ["O", 0.8629, 0.0721, 0.9117], ["O", 0.6048, 0.0785, 0.9219], ["O", 0.6783, 0.7176, 0.7106], ["Si", 0.3351, 0.01, 0.6801], ["O", 0.6972, 0.9003, 0.9573], ["O", 0.6847, 0.3314, 0.9582], ["O", 0.9563, 0.0543, 0.8097], ["O", 0.32, 0.9378, 0.9146], ["Be", 0.4143, 0.7917, 0.7428], ["O", 0.7821, 0.1674, 0.7611], ["O", 0.6151, 0.1629, 0.7185], ["O", 0.2899, 0.5903, 0.8674], ["Be", 0.0301, 0.8701, 0.6825], ["O", 0.0667, 0.285, 0.8786], ["Si", 0.9284, 0.5275, 0.8394], ["O", 0.5538, 0.477, 0.6706], ["Be", 0.3775, 0.4688, 0.9455], ["O", 0.1529, 0.2961, 0.6675], ["O", 0.9651, 0.6401, 0.7531], ["O", 0.3832, 0.0029, 0.859], ["Be", 0.0692, 0.5987, 0.9378], ["O", 0.7143, 0.9177, 0.6736], ["Be", 0.6098, 0.8008, 0.9296], ["Si", 0.4009, 0.6485, 0.6879], ["O", 0.4838, 0.0246, 0.6684], ["O", 0.4191, 0.6755, 0.7654], ["Si", 0.8058, 0.7017, 0.7005], ["Be", 0.3336, 0.658, 0.9305], ["Be", 0.452, 0.3572, 0.9025], ["O", 0.258, 0.7813, 0.7587], ["O", 0.2646, 0.6323, 0.6687], ["Be", 0.5526, 0.3231, 0.7466], ["O", 0.368, 0.5102, 0.7053], ["Be", 0.1834, 0.2295, 0.7529], ["Be", 0.5771, 0.3701, 0.9421], ["O", 0.9222, 0.8712, 0.7726], ["O", 0.0147, 0.1611, 0.7617], ["Be", 0.8353, 0.3296, 0.9484], ["Be", 0.8907, 0.1082, 0.7384], ["Be", 0.7987, 0.0572, 0.6908], ["O", 0.8712, 0.3775, 0.7188], ["Si", 0.3423, 0.1364, 0.7891], ["Si", 0.8458, 0.0496, 0.9468], ["O", 0.249, 0.3108, 0.9606], ["O", 0.9527, 0.1416, 0.7054], ["Be", 0.5071, 0.7567, 0.7964], ["Be", 0.011, 0.7163, 0.8861], ["Be", 0.4718, 0.0687, 0.738], ["Be", 0.0828, 0.4753, 0.8025], ["O", 0.4709, 0.8039, 0.9215], ["O", 0.9727, 0.0383, 0.9621], ["Be", 0.6838, 0.207, 0.9039], ["Be", 0.3415, 0.5735, 0.8351], ["O", 0.4063, 0.9366, 0.9632], ["Be", 0.822, 0.8879, 0.798], ["Be", 0.8535, 0.3536, 0.683], ["Si", 0.4617, 0.9453, 0.9286], ["Be", 0.6656, 0.9933, 0.7572], ["O", 0.1964, 0.109, 0.7743], ["O", 0.0281, 0.5743, 0.8115], ["O", 0.3408, 0.1565, 0.6698], ["O", 0.681, 0.3239, 0.6712], ["O", 0.4203, 0.2536, 0.9315], ["Be", 0.118, 0.5748, 0.6836], ["Be", 0.9045, 0.2069, 0.8928], ["Be", 0.0299, 0.0316, 0.7789], ["O", 0.1841, 0.8757, 0.6697], ["Be", 0.4215, 0.9782, 0.827], ["O", 0.0042, 0.3182, 0.8149], ["Be", 0.8405, 0.5052, 0.7342], ["O", 0.7865, 0.1812, 0.6725], ["Si", 0.7149, 0.2273, 0.8451], ["O", 0.6504, 0.6999, 0.9182], ["O", 0.979, 0.4681, 0.9598], ["Be", 0.6057, 0.9712, 0.8086], ["O", 0.7679, 0.5419, 0.7079], ["O", 0.4463, 0.8606, 0.8097], ["O", 0.1251, 0.5098, 0.763], ["O", 0.9551, 0.5959, 0.9141], ["O", 0.6197, 0.2204, 0.8742], ["O", 0.1319, 0.637, 0.7131], ["O", 0.2452, 0.5257, 0.8077], ["O", 0.8417, 0.3103, 0.912], ["O", 0.331, 0.9907, 0.8002], ["Be", 0.6314, 0.1623, 0.6822], ["Be", 0.3158, 0.475, 0.8798], ["Be", 0.2795, 0.8929, 0.8802], ["O", 0.4058, 0.2584, 0.8742], ["O", 0.8319, 0.1968, 0.8597], ["O", 0.5321, 0.4914, 0.9604], ["O", 0.8291, 0.8253, 0.83], ["Si", 0.2567, 0.186, 0.9409], ["O", 0.9591, 0.8164, 0.7159], ["Be", 0.2489, 0.9224, 0.9473], ["O", 0.7782, 0.3843, 0.832], ["O", 0.3789, 0.4467, 0.8497], ["Be", 0.7974, 0.6967, 0.8475], ["O", 0.7361, 0.9785, 0.7277], ["O", 0.3717, 0.4476, 0.9097], ["Be", 0.9227, 0.4594, 0.8982], ["O", 0.1161, 0.7751, 0.9572], ["O", 0.9962, 0.827, 0.9075], ["Be", 0.9943, 0.3151, 0.8506], ["O", 0.4938, 0.3436, 0.7163], ["O", 0.24, 0.0583, 0.9631], ["O", 0.0474, 0.0183, 0.6707], ["Si", 0.7478, 0.2644, 0.7404], ["Be", 0.4569, 0.1556, 0.8697], ["O", 0.7105, 0.3807, 0.7546], ["O", 0.9039, 0.6463, 0.8559], ["O", 0.653, 0.6039, 0.8611], ["O", 0.8795, 0.7412, 0.6669], ["O", 0.3452, 0.0414, 0.7156], ["Be", 0.6724, 0.6023, 0.941], ["O", 0.4718, 0.7841, 0.71]]}, "structure_after_r2scan": {"lattice_angstrom": [[9.567, 5.524, 0.0], [-9.567, 5.524, 0.0], [0.0, 0.0, 44.613]], "sites_fractional": [["Ga", 0.9993, 0.5024, 0.6266], ["Ga", 0.1695, 0.8395, 0.6264], ["Ga", 0.004, 0.0078, 0.6284], ["Ga", 0.1656, 0.3347, 0.6274], ["Ga", 0.3382, 0.6687, 0.6285], ["Ga", 0.3366, 0.1786, 0.6274], ["Ga", 0.5084, 0.5178, 0.6327], ["Ga", 0.6611, 0.8378, 0.636], ["Ga", 0.5006, 0.0069, 0.6258], ["Ga", 0.6666, 0.341, 0.6287], ["Ga", 0.8373, 0.679, 0.6272], ["Ga", 0.8292, 0.1707, 0.63], ["N", 0.1675, 0.6716, 0.6142], ["N", 0.3342, 0.008, 0.6136], ["N", 0.1688, 0.1701, 0.6132], ["N", 0.3336, 0.4996, 0.6146], ["N", 0.5012, 0.8423, 0.6146], ["N", 0.5029, 0.3428, 0.6147], ["N", 0.672, 0.6792, 0.6153], ["N", 0.8348, 0.0061, 0.6165], ["N", 0.6676, 0.1742, 0.6141], ["N", 0.8332, 0.5078, 0.6147], ["N", 0.0059, 0.8429, 0.6135], ["N", 0.997, 0.3335, 0.6142], ["Ga", 0.1674, 0.6673, 0.5705], ["Ga", 0.3336, 0.0013, 0.57], ["Ga", 0.1668, 0.1667, 0.5702], ["Ga", 0.3342, 0.4995, 0.5712], ["Ga", 0.5014, 0.8341, 0.5711], ["Ga", 0.5006, 0.3354, 0.5712], ["Ga", 0.6662, 0.6685, 0.5718], ["Ga", 0.8324, 0.9999, 0.5722], ["Ga", 0.6675, 0.168, 0.5704], ["Ga", 0.8327, 0.501, 0.5707], ["Ga", 0.0005, 0.8348, 0.5701], ["Ga", 0.9993, 0.3322, 0.5706], ["N", 0.0, 0.5, 0.5564], ["N", 0.1667, 0.8333, 0.5564], ["N", 0.0, 0.0, 0.5564], ["N", 0.1667, 0.3333, 0.5564], ["N", 0.3333, 0.6667, 0.5564], ["N", 0.3333, 0.1667, 0.5564], ["N", 0.5, 0.5, 0.5564], ["N", 0.6667, 0.8333, 0.5564], ["N", 0.5, 0.0, 0.5564], ["N", 0.6667, 0.3333, 0.5564], ["N", 0.8333, 0.6667, 0.5564], ["N", 0.8333, 0.1667, 0.5564], ["Ga", 0.0, 0.5, 0.5125], ["Ga", 0.1667, 0.8333, 0.5125], ["Ga", 0.0, 0.0, 0.5125], ["Ga", 0.1667, 0.3333, 0.5125], ["Ga", 0.3333, 0.6667, 0.5125], ["Ga", 0.3333, 0.1667, 0.5125], ["Ga", 0.5, 0.5, 0.5125], ["Ga", 0.6667, 0.8333, 0.5125], ["Ga", 0.5, 0.0, 0.5125], ["Ga", 0.6667, 0.3333, 0.5125], ["Ga", 0.8333, 0.6667, 0.5125], ["Ga", 0.8333, 0.1667, 0.5125], ["N", 0.1667, 0.6667, 0.4981], ["N", 0.3333, 1.0, 0.4981], ["N", 0.1667, 0.1667, 0.4981], ["N", 0.3333, 0.5, 0.4981], ["N", 0.5, 0.8333, 0.4981], ["N", 0.5, 0.3333, 0.4981], ["N", 0.6667, 0.6667, 0.4981], ["N", 0.8333, 1.0, 0.4981], ["N", 0.6667, 0.1667, 0.4981], ["N", 0.8333, 0.5, 0.4981], ["N", 0.0, 0.8333, 0.4981], ["N", 1.0, 0.3333, 0.4981], ["Ga", 0.1667, 0.6667, 0.4543], ["Ga", 0.3333, 1.0, 0.4543], ["Ga", 0.1667, 0.1667, 0.4543], ["Ga", 0.3333, 0.5, 0.4543], ["Ga", 0.5, 0.8333, 0.4543], ["Ga", 0.5, 0.3333, 0.4543], ["Ga", 0.6667, 0.6667, 0.4543], ["Ga", 0.8333, 1.0, 0.4543], ["Ga", 0.6667, 0.1667, 0.4543], ["Ga", 0.8333, 0.5, 0.4543], ["Ga", 0.0, 0.8333, 0.4543], ["Ga", 1.0, 0.3333, 0.4543], ["N", 0.0, 0.5, 0.4399], ["N", 0.1667, 0.8333, 0.4399], ["N", 0.0, 0.0, 0.4399], ["N", 0.1667, 0.3333, 0.4399], ["N", 0.3333, 0.6667, 0.4399], ["N", 0.3333, 0.1667, 0.4399], ["N", 0.5, 0.5, 0.4399], ["N", 0.6667, 0.8333, 0.4399], ["N", 0.5, 0.0, 0.4399], ["N", 0.6667, 0.3333, 0.4399], ["N", 0.8333, 0.6667, 0.4399], ["N", 0.8333, 0.1667, 0.4399], ["Ga", 0.0, 0.5, 0.3961], ["Ga", 0.1667, 0.8333, 0.3961], ["Ga", 0.0, 0.0, 0.3961], ["Ga", 0.1667, 0.3333, 0.3961], ["Ga", 0.3333, 0.6667, 0.3961], ["Ga", 0.3333, 0.1667, 0.3961], ["Ga", 0.5, 0.5, 0.3961], ["Ga", 0.6667, 0.8333, 0.3961], ["Ga", 0.5, 0.0, 0.3961], ["Ga", 0.6667, 0.3333, 0.3961], ["Ga", 0.8333, 0.6667, 0.3961], ["Ga", 0.8333, 0.1667, 0.3961], ["N", 0.1667, 0.6667, 0.3817], ["N", 0.3333, 1.0, 0.3817], ["N", 0.1667, 0.1667, 0.3817], ["N", 0.3333, 0.5, 0.3817], ["N", 0.5, 0.8333, 0.3817], ["N", 0.5, 0.3333, 0.3817], ["N", 0.6667, 0.6667, 0.3817], ["N", 0.8333, 1.0, 0.3817], ["N", 0.6667, 0.1667, 0.3817], ["N", 0.8333, 0.5, 0.3817], ["N", 0.0, 0.8333, 0.3817], ["N", 1.0, 0.3333, 0.3817], ["H", 0.3333, 1.0, 0.3588], ["H", 0.1667, 0.1667, 0.3588], ["H", 0.3333, 0.5, 0.3588], ["H", 0.5, 0.8333, 0.3588], ["H", 0.6667, 0.6667, 0.3588], ["H", 0.6667, 0.1667, 0.3588], ["H", 0.8333, 0.5, 0.3588], ["H", 0.0, 0.8333, 0.3588], ["H", 1.0, 0.3333, 0.3588], ["Ga", 0.9993, 0.4921, 0.9999], ["Ga", 0.1555, 0.8163, 0.9993], ["Ga", 0.9957, 0.9973, 0.0003], ["Ga", 0.1739, 0.3236, 0.9997], ["Ga", 0.337, 0.6519, 0.9985], ["Ga", 0.3222, 0.1466, 0.0024], ["Ga", 0.5038, 0.4939, 0.0012], ["Ga", 0.6698, 0.8368, 0.9995], ["Ga", 0.4899, 0.9885, 0.0014], ["Ga", 0.6666, 0.3275, 0.9991], ["Ga", 0.8317, 0.6621, 0.9979], ["Ga", 0.8333, 0.1659, 0.0035], ["N", 0.1702, 0.6576, 0.0131], ["N", 0.3231, 0.9837, 0.016], ["N", 0.1632, 0.1575, 0.0159], ["N", 0.3353, 0.4897, 0.0153], ["N", 0.4983, 0.8247, 0.0134], ["N", 0.4949, 0.3196, 0.0135], ["N", 0.6681, 0.6677, 0.0136], ["N", 0.8302, 0.9973, 0.0161], ["N", 0.6598, 0.1583, 0.0144], ["N", 0.8325, 0.4964, 0.0143], ["N", 0.9961, 0.829, 0.0135], ["N", 0.0073, 0.3294, 0.0145], ["Ga", 0.1677, 0.6657, 0.0574], ["Ga", 0.3316, 0.9977, 0.0589], ["Ga", 0.1658, 0.166, 0.0588], ["Ga", 0.3332, 0.4987, 0.0584], ["Ga", 0.4999, 0.8316, 0.0577], ["Ga", 0.4996, 0.3314, 0.0578], ["Ga", 0.6678, 0.6677, 0.0577], ["Ga", 0.8328, 0.9991, 0.059], ["Ga", 0.6651, 0.1659, 0.0583], ["Ga", 0.8333, 0.5002, 0.0577], ["Ga", 0.9994, 0.8328, 0.0575], ["Ga", 0.0023, 0.3338, 0.0582], ["N", 0.0, 0.5, 0.0726], ["N", 0.1667, 0.8333, 0.0726], ["N", 0.0, 0.0, 0.0726], ["N", 0.1667, 0.3333, 0.0726], ["N", 0.3333, 0.6667, 0.0726], ["N", 0.3333, 0.1667, 0.0726], ["N", 0.5, 0.5, 0.0726], ["N", 0.6667, 0.8333, 0.0726], ["N", 0.5, 0.0, 0.0726], ["N", 0.6667, 0.3333, 0.0726], ["N", 0.8333, 0.6667, 0.0726], ["N", 0.8333, 0.1667, 0.0726], ["Ga", 0.0, 0.5, 0.1164], ["Ga", 0.1667, 0.8333, 0.1164], ["Ga", 0.0, 0.0, 0.1164], ["Ga", 0.1667, 0.3333, 0.1164], ["Ga", 0.3333, 0.6667, 0.1164], ["Ga", 0.3333, 0.1667, 0.1164], ["Ga", 0.5, 0.5, 0.1164], ["Ga", 0.6667, 0.8333, 0.1164], ["Ga", 0.5, 0.0, 0.1164], ["Ga", 0.6667, 0.3333, 0.1164], ["Ga", 0.8333, 0.6667, 0.1164], ["Ga", 0.8333, 0.1667, 0.1164], ["N", 0.1667, 0.6667, 0.1308], ["N", 0.3333, 1.0, 0.1308], ["N", 0.1667, 0.1667, 0.1308], ["N", 0.3333, 0.5, 0.1308], ["N", 0.5, 0.8333, 0.1308], ["N", 0.5, 0.3333, 0.1308], ["N", 0.6667, 0.6667, 0.1308], ["N", 0.8333, 1.0, 0.1308], ["N", 0.6667, 0.1667, 0.1308], ["N", 0.8333, 0.5, 0.1308], ["N", 0.0, 0.8333, 0.1308], ["N", 1.0, 0.3333, 0.1308], ["Ga", 0.1667, 0.6667, 0.1746], ["Ga", 0.3333, 1.0, 0.1746], ["Ga", 0.1667, 0.1667, 0.1746], ["Ga", 0.3333, 0.5, 0.1746], ["Ga", 0.5, 0.8333, 0.1746], ["Ga", 0.5, 0.3333, 0.1746], ["Ga", 0.6667, 0.6667, 0.1746], ["Ga", 0.8333, 1.0, 0.1746], ["Ga", 0.6667, 0.1667, 0.1746], ["Ga", 0.8333, 0.5, 0.1746], ["Ga", 0.0, 0.8333, 0.1746], ["Ga", 1.0, 0.3333, 0.1746], ["N", 0.0, 0.5, 0.189], ["N", 0.1667, 0.8333, 0.189], ["N", 0.0, 0.0, 0.189], ["N", 0.1667, 0.3333, 0.189], ["N", 0.3333, 0.6667, 0.189], ["N", 0.3333, 0.1667, 0.189], ["N", 0.5, 0.5, 0.189], ["N", 0.6667, 0.8333, 0.189], ["N", 0.5, 0.0, 0.189], ["N", 0.6667, 0.3333, 0.189], ["N", 0.8333, 0.6667, 0.189], ["N", 0.8333, 0.1667, 0.189], ["Ga", 0.0, 0.5, 0.2329], ["Ga", 0.1667, 0.8333, 0.2329], ["Ga", 0.0, 0.0, 0.2329], ["Ga", 0.1667, 0.3333, 0.2329], ["Ga", 0.3333, 0.6667, 0.2329], ["Ga", 0.3333, 0.1667, 0.2329], ["Ga", 0.5, 0.5, 0.2329], ["Ga", 0.6667, 0.8333, 0.2329], ["Ga", 0.5, 0.0, 0.2329], ["Ga", 0.6667, 0.3333, 0.2329], ["Ga", 0.8333, 0.6667, 0.2329], ["Ga", 0.8333, 0.1667, 0.2329], ["N", 0.1667, 0.6667, 0.2472], ["N", 0.3333, 1.0, 0.2472], ["N", 0.1667, 0.1667, 0.2472], ["N", 0.3333, 0.5, 0.2472], ["N", 0.5, 0.8333, 0.2472], ["N", 0.5, 0.3333, 0.2472], ["N", 0.6667, 0.6667, 0.2472], ["N", 0.8333, 1.0, 0.2472], ["N", 0.6667, 0.1667, 0.2472], ["N", 0.8333, 0.5, 0.2472], ["N", 0.0, 0.8333, 0.2472], ["N", 1.0, 0.3333, 0.2472], ["H", 0.3333, 1.0, 0.2701], ["H", 0.1667, 0.1667, 0.2701], ["H", 0.3333, 0.5, 0.2701], ["H", 0.5, 0.8333, 0.2701], ["H", 0.6667, 0.6667, 0.2701], ["H", 0.6667, 0.1667, 0.2701], ["H", 0.8333, 0.5, 0.2701], ["H", 0.0, 0.8333, 0.2701], ["H", 1.0, 0.3333, 0.2701], ["O", 0.6805, 0.9159, 0.7891], ["Si", 0.0969, 0.1722, 0.6902], ["O", 0.8364, 0.1842, 0.962], ["O", 0.6294, 0.4714, 0.9127], ["Si", 0.2866, 0.5279, 0.7726], ["Be", 0.1025, 0.1749, 0.8832], ["Be", 0.6343, 0.4219, 0.6891], ["O", 0.6166, 0.111, 0.8222], ["O", 0.2878, 0.3915, 0.7626], ["Be", 0.3902, 0.3198, 0.8443], ["O", 0.4617, 0.1893, 0.762], ["O", 0.3644, 0.6044, 0.9595], ["O", 0.1654, 0.7569, 0.8745], ["Be", 0.0462, 0.9764, 0.8979], ["O", 0.2082, 0.1967, 0.7169], ["O", 0.5022, 0.9612, 0.7555], ["Be", 0.9511, 0.9786, 0.8388], ["O", 0.1549, 0.1287, 0.9128], ["Be", 0.3693, 0.8948, 0.7819], ["O", 0.0393, 0.033, 0.8669], ["Si", 0.1194, 0.6494, 0.7482], ["O", 0.1957, 0.6151, 0.9186], ["O", 0.5091, 0.6751, 0.8222], ["Be", 0.9566, 0.7271, 0.9348], ["O", 0.8241, 0.6732, 0.9568], ["Be", 0.1965, 0.6372, 0.8828], ["O", 0.5005, 0.6804, 0.6581], ["Be", 0.9592, 0.793, 0.751], ["Be", 0.6551, 0.849, 0.7064], ["Be", 0.9888, 0.2022, 0.7963], ["Be", 0.5377, 0.5865, 0.8422], ["O", 0.9853, 0.4808, 0.6674], ["Be", 0.3506, 0.2031, 0.7084], ["O", 0.9959, 0.476, 0.8665], ["O", 0.3993, 0.2557, 0.8154], ["Be", 0.6452, 0.5987, 0.8946], ["Be", 0.4709, 0.4662, 0.6998], ["O", 0.8619, 0.0731, 0.9114], ["O", 0.6072, 0.0838, 0.921], ["O", 0.6803, 0.7225, 0.7108], ["Si", 0.3367, 0.015, 0.6804], ["O", 0.6987, 0.904, 0.9573], ["O", 0.6875, 0.336, 0.958], ["O", 0.9633, 0.062, 0.81], ["O", 0.3231, 0.9435, 0.9147], ["Be", 0.4179, 0.7987, 0.7429], ["O", 0.7861, 0.1743, 0.761], ["O", 0.618, 0.17, 0.7187], ["O", 0.2977, 0.6001, 0.8675], ["Be", 0.0317, 0.8754, 0.6826], ["O", 0.0656, 0.2869, 0.8788], ["Si", 0.9336, 0.5343, 0.8393], ["O", 0.5552, 0.4808, 0.6705], ["Be", 0.3814, 0.4744, 0.9455], ["O", 0.1533, 0.2995, 0.6673], ["O", 0.9682, 0.6462, 0.7531], ["O", 0.3859, 0.0104, 0.859], ["Be", 0.0728, 0.603, 0.9378], ["O", 0.7181, 0.9235, 0.6738], ["Be", 0.6132, 0.8066, 0.9293], ["Si", 0.4038, 0.6549, 0.6879], ["O", 0.4856, 0.0306, 0.6684], ["O", 0.4236, 0.6833, 0.7655], ["Si", 0.8077, 0.7066, 0.7006], ["Be", 0.3383, 0.6649, 0.9307], ["Be", 0.4544, 0.3632, 0.9026], ["O", 0.2606, 0.7879, 0.7587], ["O", 0.2673, 0.6385, 0.6687], ["Be", 0.5554, 0.3308, 0.7469], ["O", 0.3705, 0.5161, 0.7051], ["Be", 0.1876, 0.2375, 0.7532], ["Be", 0.5806, 0.3742, 0.9419], ["O", 0.9253, 0.8796, 0.7721], ["O", 0.0191, 0.1696, 0.762], ["Be", 0.8383, 0.3336, 0.9481], ["Be", 0.8943, 0.1173, 0.7389], ["Be", 0.8012, 0.063, 0.6912], ["O", 0.8741, 0.384, 0.719], ["Si", 0.3454, 0.1432, 0.7893], ["Si", 0.847, 0.0528, 0.9466], ["O", 0.2518, 0.3151, 0.9607], ["O", 0.9553, 0.1491, 0.7058], ["Be", 0.5121, 0.7653, 0.7965], ["Be", 0.0165, 0.7222, 0.8861], ["Be", 0.4748, 0.0754, 0.7383], ["Be", 0.0891, 0.4827, 0.8031], ["O", 0.4743, 0.8097, 0.921], ["O", 0.9741, 0.0415, 0.9618], ["Be", 0.6868, 0.2131, 0.9033], ["Be", 0.349, 0.5829, 0.8351], ["O", 0.4113, 0.942, 0.963], ["Be", 0.8267, 0.8951, 0.7981], ["Be", 0.8579, 0.3585, 0.6834], ["Si", 0.4652, 0.9511, 0.9284], ["Be", 0.6691, 0.9999, 0.7575], ["O", 0.2001, 0.1158, 0.7742], ["O", 0.0342, 0.5818, 0.8115], ["O", 0.3423, 0.161, 0.6698], ["O", 0.6821, 0.3284, 0.6711], ["O", 0.4231, 0.259, 0.9316], ["Be", 0.1211, 0.5798, 0.6839], ["Be", 0.905, 0.2084, 0.8924], ["Be", 0.0342, 0.039, 0.7789], ["O", 0.1853, 0.8812, 0.6698], ["Be", 0.4219, 0.9843, 0.827], ["O", 0.0096, 0.3256, 0.8152], ["Be", 0.8437, 0.5118, 0.7342], ["O", 0.7889, 0.1862, 0.6727], ["Si", 0.7176, 0.2354, 0.8447], ["O", 0.6536, 0.7049, 0.9182], ["O", 0.9817, 0.4716, 0.9595], ["Be", 0.6085, 0.9791, 0.809], ["O", 0.7699, 0.5469, 0.7079], ["O", 0.4488, 0.8673, 0.81], ["O", 0.1303, 0.5164, 0.7631], ["O", 0.9596, 0.6004, 0.914], ["O", 0.623, 0.2298, 0.8738], ["O", 0.135, 0.6415, 0.7134], ["O", 0.2515, 0.5334, 0.8079], ["O", 0.844, 0.3151, 0.9118], ["O", 0.3328, 0.9967, 0.8002], ["Be", 0.6336, 0.168, 0.6825], ["Be", 0.3272, 0.4875, 0.8798], ["Be", 0.2829, 0.9006, 0.8803], ["O", 0.4074, 0.2642, 0.8744], ["O", 0.8321, 0.2018, 0.8595], ["O", 0.5352, 0.4963, 0.9605], ["O", 0.8352, 0.8317, 0.8298], ["Si", 0.2594, 0.1905, 0.941], ["O", 0.9613, 0.8214, 0.7158], ["Be", 0.2503, 0.9258, 0.9471], ["O", 0.7829, 0.3921, 0.8314], ["O", 0.3872, 0.4566, 0.8496], ["Be", 0.8044, 0.7042, 0.8475], ["O", 0.7388, 0.9843, 0.7278], ["O", 0.3758, 0.4545, 0.9098], ["Be", 0.9265, 0.4638, 0.8979], ["O", 0.1193, 0.7785, 0.9571], ["O", 0.9985, 0.8314, 0.9075], ["Be", 0.9959, 0.3205, 0.8508], ["O", 0.4964, 0.3496, 0.7164], ["O", 0.2428, 0.062, 0.9629], ["O", 0.048, 0.023, 0.6711], ["Si", 0.7508, 0.2716, 0.7406], ["Be", 0.46, 0.1629, 0.8697], ["O", 0.7133, 0.3876, 0.7548], ["O", 0.91, 0.6533, 0.8558], ["O", 0.6597, 0.6113, 0.8611], ["O", 0.88, 0.7457, 0.6668], ["O", 0.3481, 0.0474, 0.7158], ["Be", 0.6742, 0.6067, 0.9411], ["O", 0.4741, 0.7906, 0.71]]}, "definitions": "The barrier for holes is the channel's valence edge less the insulator's, and that for electrons is the insulator's conduction edge less the channel's. By our own rule, the glass's valence edge passes over one filled level for every 20 anions, which in oxides usually puts it 0.2 to 0.7 eV under the highest, and with nitrogen can put it further. Its conduction edge passes over up to as many empty levels that are spread over fewer than ten atoms.", "run_times": ["r²SCAN and HSE06 on the channel's crystal (4 atoms): 11 s on 16 vCPUs (Intel Xeon).", "melt, quench and vibrations of the glass with PET-MAD, 6 runs (143 atoms): 2,353 to 3,556 s each on 4 vCPUs (AMD EPYC).", "r²SCAN relaxation of the glass in the DFT code, 6 runs (143 atoms): 131 to 321 s each on 16 vCPUs (AMD EPYC, Intel Xeon).", "levels of the glass in the DFT code, once with HSE06 and twice with dielectric-dependent PBE0, 6 runs (143 atoms): 154 to 404 s each on 16 vCPUs (AMD EPYC, Intel Xeon).", "melt and quench of the insulator on the channel with PET-MAD, 10 runs (320 atoms): 1,354 to 3,474 s each on 16 vCPUs (AMD EPYC).", "r²SCAN relaxation of the stack in the DFT code, 10 runs (410 atoms): 277 to 821 s each on 16 vCPUs (AMD EPYC, Intel Xeon)."]}